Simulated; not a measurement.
{"title": "InBr leaving (*P)₂(*PBr)InBr, on bare InP(110) (after 1 Br₂)", "sort": "desorption of a product", "process": "chemical etching, by neutral molecules or atoms in a vacuum, with no ions, light or solvent", "equation": "(*P)₂(*PBr)InBr → the surface without it + InBr(g)", "notation": "A star marks an atom that is bound to the rest of the solid, a dot a dangling bond, and (g) one molecule or atom in the gas.", "surface": "bare InP(110). The surface had already been through *In + *P + Br₂(g) → *In–Br + *P–Br. Each earlier step gave the lowest such product that a search found, whatever its barrier.", "series": [{"series": "A surface atom desorbs with its end groups (the earlier steps: 1 × Br₂ on one cation; what leaves with it: Br)", "what_changes": "the surface and its site", "here": "bare InP(110); In"}, {"series": "A surface atom desorbs with its end groups (the surface: bare InP(110); the earlier steps: 1 × X₂ on one In; what leaves with it: X; the atom: In)", "what_changes": "the halogen X", "here": "Br"}], "method": {"slab": "The slab was cut from the bulk crystal, with 5 atomic layers and a bare, relaxed back. The lowest 2 are held. For this record DFT relaxed all but the 24 held atoms of the slab's 62 (In₃₀P₃₀Br₂), in a periodic cell of 12.49 by 11.77 Å at 90° (1.47 nm²) that is 25 Å high.", "dft": "Plane-wave PAW DFT, with a cutoff of 510 eV (around which the plane waves fade out), a 2×2 mesh of k-points shifted from Γ by 0.5 and 0.5 of a step, Gaussian smearing of 0.01 eV and a dipole correction. Each gas is one molecule in a box, at the same cutoff. Structures were converged on r²SCAN+rVV10's own forces, to 0.03 eV/Å unless a doubt says otherwise, by our optimiser, in which a learned potential only chooses the next point. Each energy is then a single point with a search for lower electronic states, magnetic ones included. The values in HSE06-D3(BJ), rev-vdW-DF2 and RPBE are such single points on r²SCAN+rVV10's structures, and not those methods' own minima or saddles. RPBE has no dispersion term, so can put a state that dispersion binds, as it does a large adsorbed molecule, far too high.", "search": "Paths were searched with the potential PET-MAD (PET-MAD-S 1.6, learned from r²SCAN without spin), with D3(BJ) added. From 1 choice of reacting atoms it relaxed 283 poses with the bonds half made, tried to climb from 3 of them to saddles, and drove the bonds from 30 other starts, and found 26 paths, repeats included. 3 of the lowest paths were then tried in DFT. The record gives the lowest, preferring those without side reactions. Each saddle has a negative curvature in DFT, and was followed down on both sides. A lower path, or another reaction altogether, may exist. Beside those counts, a second search from 21 new starts, with another learned potential, offered DFT two further paths. The path that is given came from it. The lowest product was also sought by a second search, from new starts.", "zero_point_terms": "They are harmonic, from the vibrations of 13 atoms at and around the reacting bonds, with all the others held."}, "known_errors": ["This sort of step hasn't been checked against measurements. Where 17 saddles from the same search were set against experiments, mostly for small molecules on silicon and metals, r²SCAN+rVV10's energy from the gas was off by 0.38 eV on average (70% of their mean size), and too low in 16.", "In a random 44 steps with a whole barrier, a harder search from another seed moved that by a mean 0.04 eV (3%), and lowered no highest saddle by over 0.05 eV, but in two it found only a barrier 0.3 or 0.5 eV (5 or 48%) higher. Of eight with a partial or stray path, it lowered one by 1.05 eV (75% of those barriers' mean). Of 11 with no barrier, it gave a saddle in one. ", "Energies are electronic ones, extrapolated to no smearing, with no zero-point, thermal or entropy terms and no spin–orbit coupling. They hold for this slab and coverage, and the slab's size wasn't varied for this case.", "A surface that earlier steps prepared may not be in its lowest form. "], "doubts": ["Some of these results are doubtful; see the notes after them."], "reacting_bonds": {"mechanism_searched": "The reacting In atom and its Br are drawn away from every atom that holds them. They may rest on others before they desorb.", "site_and_mechanism": "directly", "bonds_to_break": ["In49–P43", "In49–P55", "In49–P59"]}, "outcome": "Two saddles were found on the path. After that the atoms had to be dragged into the product's bonding, and fell out of it when they were let go, so the path's end is no minimum. The step's largest rise is from the surface before the step to the products apart.", "values": [{"quantity": "barrier", "definition": "The energy of saddle 2 less that of the surface before the step. It's the path's largest rise from a minimum to a later saddle. Each method takes its own largest such value, among the sound states that it calculated, so in rev-vdW-DF2 and RPBE it's from the surface before the step to saddle 1.", "eV": {"r²SCAN+rVV10": 2.52, "HSE06-D3(BJ)": 2.76, "rev-vdW-DF2": 2.14, "RPBE": 2.07}, "agreement": "The slab's 3 methods with dispersion span 0.62 eV, or 25% of r²SCAN+rVV10's value.", "zero_point_term_to_add_eV": {"r²SCAN+rVV10": -0.05}}, {"quantity": "largest rise", "definition": "Each method's own largest rise from one state to a later one, between the reactants and the products, among the states that it calculated. In r²SCAN+rVV10 it's from the surface before the step to the products apart.", "eV": {"r²SCAN+rVV10": 2.83, "HSE06-D3(BJ)": 3.15, "rev-vdW-DF2": 2.14, "RPBE": 2.07}, "agreement": "The slab's 3 methods with dispersion span 1.01 eV, or 36% of r²SCAN+rVV10's value.", "zero_point_term_to_add_eV": {"r²SCAN+rVV10": -0.05}}, {"quantity": "reaction energy", "definition": "The energy of the products apart less that of the surface before the step. It's negative where the step releases energy. The surface after is the lowest of 2 relaxed forms.", "eV": {"r²SCAN+rVV10": 2.83, "HSE06-D3(BJ)": 3.15, "rev-vdW-DF2": 2.1, "RPBE": 1.44}, "agreement": "The slab's 3 methods with dispersion agree on the sign, and span 1.05 eV, or 37% of r²SCAN+rVV10's value. RPBE, without dispersion, has the same sign as r²SCAN+rVV10.", "zero_point_term_to_add_eV": {"r²SCAN+rVV10": -0.05}}], "rate_constants": {"about": "log₁₀ of rates in s⁻¹ over one saddle at one site, by harmonic transition-state theory. Each takes its method's energies, and r²SCAN+rVV10's quantum vibrations of the atoms that the zero-point terms cover, with those under 50 cm⁻¹ raised to that. The spread is that of the methods with dispersion. It isn't the whole error, since tunnelling, other paths, anharmonic motion and the other atoms' entropy are left out. None is given where a barrier is too low for the theory, or from a molecule that the method binds by under 3kT. They haven't been checked against measurements, and aren't rates of growth or etching.", "tables": [{"of": "From the surface before the step over saddle 2. The products lie above this saddle, so the whole step can be far slower. In rev-vdW-DF2 and RPBE another of the path's rises is larger, so there the step can be slower than this.", "rates": [{"celsius": 25, "log10_per_second": {"r²SCAN+rVV10": -28.4, "HSE06-D3(BJ)": -32.4, "rev-vdW-DF2": -19.6, "RPBE": -18.9}, "spread_in_decades": 12.8}, {"celsius": 250, "log10_per_second": {"r²SCAN+rVV10": -10.1, "HSE06-D3(BJ)": -12.4, "rev-vdW-DF2": -5.1, "RPBE": -4.7}, "spread_in_decades": 7.3}, {"celsius": 600, "log10_per_second": {"r²SCAN+rVV10": -0.4, "HSE06-D3(BJ)": -1.8, "rev-vdW-DF2": 2.6, "RPBE": 2.8}, "spread_in_decades": 4.4}]}]}, "notes": ["Where two minima follow each other on the path, the saddle between them wasn't located. They can differ in conformation or in bonding.", "A separate search over sites and conformers found no product of this equation alone that lies more than 0.05 eV below this path's."], "states": {"about": "All of these are r²SCAN+rVV10's, unless a key names another method. An atom's number is its place in the cell, and a bonded neighbour is any atom within about 1.3 times the sum of the covalent radii, which at a saddle can be a mere contact. Energies count from the surface before the step, with any arriving gas far away. An imaginary wavenumber is from DFT's curvature along a direction that the optimiser's model gave, so its size is a lower limit. Atoms' moments are Hirshfeld's. A slab's gap and edges are those of the whole thin slab at its k-points, surface states and underside included, so they aren't the material's own. Those points omit Γ, so they can overstate even the slab's gap, and serve only to compare states. Where a molecule has no bound empty level, its LUMO is a state of its box. The dipole is the whole cell's, and is positive where its positive end is on top.", "in_order": [{"state": "the surface before the step", "is": "a minimum", "energy_eV": 0.0, "lengths_Å": {"In49–P43": 2.56, "In49–P55": 2.66, "In49–P59": 2.51}, "bonded_neighbours_Å": {"P43": "In28 2.53, In39 2.55, In37 2.56, In49 2.56", "In49": "Br61 2.51, P59 2.51, P43 2.56, P55 2.66", "P55": "Br62 2.25, In51 2.56, In40 2.58, In49 2.66", "P59": "In53 2.49, In49 2.51, In38 2.54"}, "bader_charges_e": {"P43": -0.96, "In49": 1.07, "P55": -0.34, "P59": -0.8}, "gap_eV": {"r²SCAN+rVV10": 1.88, "HSE06-D3(BJ)": 2.28}, "band_edges_from_the_vacuum_eV": {"r²SCAN+rVV10": {"highest_filled": -6.01, "lowest_empty": -4.13}, "HSE06-D3(BJ)": {"highest_filled": -6.24, "lowest_empty": -3.97}}, "dipole_e_Å": -0.31}, {"state": "the path's start", "is": "a minimum", "energy_eV": 0.0, "lengths_Å": {"In49–P43": 2.56, "In49–P55": 2.66, "In49–P59": 2.51}}, {"state": "saddle 1", "is": "a saddle", "energy_eV": 2.47, "lengths_Å": {"In49–P43": 2.72, "In49–P55": 3.9, "In49–P59": 3.41}, "imaginary_wavenumber_per_cm": 32, "bonded_neighbours_Å": {"P43": "In39 2.55, In37 2.55, In28 2.56, In49 2.72", "In49": "Br61 2.53, P43 2.72, P60 3.03", "P55": "Br62 2.29, In51 2.52, In40 2.56", "P59": "In53 2.49, In38 2.57"}, "bader_charges_e": {"P43": -0.9, "In49": 0.94, "P55": -0.21, "P59": -0.57}, "moments_muB": {"cell": 2.0, "P59": 0.76, "In49": 0.25, "P43": 0.17, "Br61": 0.14}, "gap_eV": {"r²SCAN+rVV10": 0.35, "HSE06-D3(BJ)": 0.64}, "dipole_e_Å": -0.3, "other_bonds_since_the_reactants": "In49–P60 formed"}, {"state": "intermediate 1", "is": "a minimum", "energy_eV": 2.41, "lengths_Å": {"In49–P43": 2.76, "In49–P55": 4.24, "In49–P59": 4.05}, "other_bonds_since_the_reactants": "In49–P56 and In49–P60 formed"}, {"state": "saddle 2", "is": "a saddle", "energy_eV": 2.52, "lengths_Å": {"In49–P43": 2.84, "In49–P55": 4.43, "In49–P59": 3.42}, "imaginary_wavenumber_per_cm": 99, "bonded_neighbours_Å": {"P43": "In37 2.56, In28 2.59, In39 2.64, In49 2.84, P59 2.76", "In49": "Br61 2.52, P43 2.84, P60 2.88, P56 2.97", "P55": "Br62 2.30, In51 2.53, In40 2.57", "P59": "In53 2.51, In38 2.58, P43 2.76"}, "bader_charges_e": {"P43": -0.76, "In49": 0.94, "P55": -0.21, "P59": -0.58}, "moments_muB": {"cell": 0.0, "P59": 0.31, "In49": -0.13}, "gap_eV": {"r²SCAN+rVV10": 0.39, "HSE06-D3(BJ)": 0.63}, "dipole_e_Å": -0.36, "other_bonds_since_the_reactants": "In49–P56 and In49–P60 formed"}, {"state": "intermediate 2", "is": "a minimum", "energy_eV": 1.14, "lengths_Å": {"In49–P43": 3.55, "In49–P55": 5.12, "In49–P59": 3.09}, "other_bonds_since_the_reactants": "P43–P59, In49–P60 and In53–Br61 formed"}, {"state": "the path's end", "is": "no minimum, but the point to which the atoms were dragged", "energy_eV": 2.4, "lengths_Å": {"In49–P43": 5.83, "In49–P55": 6.89, "In49–P59": 5.2}, "other_bonds_since_the_reactants": "P43–P59 and In52–Br62 formed"}, {"state": "the surface after the step", "is": "a minimum", "bonded_neighbours_Å": {"P43": "P59 2.29, In28 2.55, In37 2.59, In39 2.79", "P55": "Br62 2.31, In51 2.54, In40 2.58", "P59": "P43 2.29, In53 2.58, In38 2.72"}, "bader_charges_e": {"P43": -0.7, "P55": -0.23, "P59": -0.43}, "gap_eV": {"r²SCAN+rVV10": 1.57, "HSE06-D3(BJ)": 1.99}, "band_edges_from_the_vacuum_eV": {"r²SCAN+rVV10": {"highest_filled": -5.71, "lowest_empty": -4.13}, "HSE06-D3(BJ)": {"highest_filled": -5.92, "lowest_empty": -3.93}}, "dipole_e_Å": -0.04, "other_bonds_since_the_reactants": "P43–P59 formed"}, {"state": "the leaving gas", "is": "a molecule of InBr", "bonded_neighbours_Å": {"In49": "Br61 2.56"}, "bader_charges_e": {"In49": 0.63}, "homo_lumo_gap_eV": {"r²SCAN+rVV10": 4.08, "HSE06-D3(BJ)": 4.48}}]}, "structures": {"about": "Positions in Å of the reacting groups and the atoms that hold them, with the vacuum along +z. The minima and saddles are r²SCAN+rVV10's. The slab is periodic in its plane, so two bonded atoms may be printed a cell apart.", "the path's start": "In28 4.13 11.76 10.41; In37 2.10 8.81 12.57; In38 2.10 14.65 12.56; In39 6.20 8.81 12.60; In40 6.22 14.77 12.34; P43 4.16 10.34 12.51; In49 3.92 11.84 14.57; In51 8.52 12.12 14.13; In53 0.02 12.20 14.18; P55 6.21 13.19 14.38; P56 6.26 7.53 14.81; P59 2.05 13.50 14.83; P60 2.07 7.52 14.80; Br61 4.28 10.42 16.61; Br62 6.34 14.73 16.01", "saddle 1": "In28 4.15 11.79 10.43; In37 2.13 8.86 12.42; In38 2.12 14.59 12.58; In39 6.18 8.86 12.47; In40 6.26 14.66 12.47; P43 4.15 10.41 12.59; In49 3.95 10.00 15.27; In51 8.41 12.22 14.13; In53 -0.04 12.15 14.11; P55 6.11 13.17 14.55; P56 6.19 7.63 14.74; P59 2.31 12.89 14.51; P60 2.15 7.63 14.71; Br61 4.70 10.97 17.49; Br62 6.62 14.91 15.96", "saddle 2": "In28 4.10 11.78 10.44; In37 2.09 8.85 12.40; In38 2.19 14.52 12.58; In39 6.08 8.97 12.49; In40 6.33 14.64 12.48; P43 3.98 10.55 12.72; In49 4.00 9.63 15.41; In51 8.61 12.24 14.14; In53 0.21 12.09 14.02; P55 6.37 13.30 14.67; P56 6.10 7.64 14.73; P59 2.68 12.53 14.15; P60 2.12 7.57 14.68; Br61 4.00 10.31 17.83; Br62 7.00 15.11 15.93", "the surface after the step": "In28 4.11 11.77 10.38; In37 2.03 8.79 12.49; In38 2.36 14.43 12.48; In39 6.08 9.06 12.78; In40 6.40 14.67 12.48; P43 3.80 10.66 12.66; In51 8.82 12.28 14.16; In53 0.41 11.99 13.97; P55 6.66 13.47 14.76; P56 6.20 7.51 14.80; P59 2.97 12.29 14.03; P60 2.05 7.53 14.74; Br62 7.45 15.31 15.90"}, "notes_on_the_results": {"doubts": ["Another proposed path, which might be lower, came to nothing in DFT. The path has a hump, at which no saddle was found.", "The total spin changes between the path's start and saddle 1. The crossing between the spin states wasn't calculated, and may lie higher or slow the step.", "The total spin changes between saddle 1 and intermediate 1. The crossing between the spin states wasn't calculated, and may lie higher or slow the step.", "The relaxation of intermediate 1 ran out of steps, with a largest force of 0.04 eV/Å."]}, "run_times": ["search for the lowest product with the learned potential PET-MAD and D3(BJ), 2 runs (62 atoms): 76 to 123 s each on 16 vCPUs (Intel Xeon).", "r²SCAN+rVV10 relaxation, with the learned potential PET-MAD choosing the steps, 9 runs (60 to 62 atoms): 28 to 388 s each on 16 vCPUs (AMD EPYC, Intel Xeon, Intel Xeon 6975P-C).", "r²SCAN+rVV10 single point, with a search for lower electronic states, 15 runs (60 to 62 atoms): 65 to 464 s each on 16 vCPUs (AMD EPYC, Intel Xeon, Intel Xeon 6975P-C, Intel Xeon Platinum 8488C).", "r²SCAN+rVV10 relaxation of a molecule in the DFT code, with the learned potential PET-MAD choosing the steps, 3 runs (2 atoms): 9 to 42 s each on 8 vCPUs (AMD EPYC, Intel Xeon).", "r²SCAN+rVV10 single point of a molecule in the DFT code, with a search for lower electronic states, 3 runs (2 atoms): 12 to 98 s each on 8 vCPUs (AMD EPYC, AMD EPYC 9755, Intel Xeon).", "relaxations with the learned potential PET-MAD and D3(BJ) (62 atoms): 70 s on 8 vCPUs (AMD EPYC).", "search for the step's paths with the learned potential PET-MAD and D3(BJ), 2 runs (62 atoms): 624 to 1,067 s each on 16 vCPUs (AMD EPYC, Intel Xeon).", "starts for a second search with the learned potential PET-MAD and D3(BJ), 2 runs (62 atoms): 64 s each on 8 vCPUs (AMD EPYC, Intel Xeon).", "searches for saddles and their ends with a learned potential, and not DFT, 2 runs (62 atoms): 27 to 45 s each on one shared H100.", "single points on a second search's paths with the learned potential PET-MAD and D3(BJ), 2 runs (62 atoms): 34 to 40 s each on 4 vCPUs (AMD EPYC, Intel Xeon).", "r²SCAN+rVV10 search for saddles and their ends in the DFT code, with the learned potential PET-MAD choosing the steps, 2 runs (62 atoms): 15,371 to 19,822 s each on 16 vCPUs (AMD EPYC).", "first guesses at the step's saddles with the learned potential PET-MAD and D3(BJ) (62 atoms): 80 s on 16 vCPUs (Intel Xeon).", "relaxations with a learned potential, and not DFT (60 atoms): 3 s on one shared H100.", "checks of the proposed structures with the learned potential PET-MAD and D3(BJ) (62 atoms): 22 s on 8 vCPUs (AMD EPYC).", "rev-vdW-DF2 single point of a molecule in the DFT code, with a search for lower electronic states, 2 runs (2 atoms): 13 to 14 s each on 8 vCPUs (AMD EPYC, AMD EPYC 9755).", "RPBE single point of a molecule in the DFT code, with a search for lower electronic states, 2 runs (2 atoms): 7 to 8 s each on 8 vCPUs (AMD EPYC, AMD EPYC 9755).", "HSE06-D3(BJ) single point of a molecule in the DFT code, with a search for lower electronic states, 2 runs (2 atoms): 14 to 16 s each on 8 vCPUs (AMD EPYC, AMD EPYC 9755).", "ωB97M-V single point of a molecule in the DFT code, with a search for lower electronic states (2 atoms): 26 s on 8 vCPUs (AMD EPYC).", "rev-vdW-DF2 single point, with a search for lower electronic states, 2 runs (60 to 62 atoms): 80 to 98 s each on 16 vCPUs (AMD EPYC 9755, Intel Xeon).", "RPBE single point, with a search for lower electronic states, 2 runs (60 to 62 atoms): 84 to 122 s each on 16 vCPUs (Intel Xeon).", "HSE06-D3(BJ) single point, with a search for lower electronic states, 2 runs (60 to 62 atoms): 17 s each on one H100.", "ωB97M-V single point, with a search for lower electronic states, 2 runs (60 to 62 atoms): 49 to 62 s each on one H100.", "r²SCAN+rVV10 force constants by finite differences in the DFT code, 5 runs (60 to 62 atoms): 1,241 to 7,306 s each on 16 vCPUs (Intel Xeon 6975P-C, Intel Xeon Platinum 8488C).", "r²SCAN+rVV10 force constants by finite differences in the DFT code, 2 runs (2 atoms): 48 to 154 s each on 8 vCPUs (AMD EPYC 9755, Intel Xeon).", "rev-vdW-DF2 single points on 3 structures in the DFT code, with a search for lower electronic states (62 atoms): 533 s on 16 vCPUs (Intel Xeon 6975P-C).", "RPBE single points on 3 structures in the DFT code, with a search for lower electronic states (62 atoms): 342 s on 16 vCPUs (Intel Xeon 6975P-C).", "HSE06-D3(BJ) single points on 3 structures in the DFT code, with a search for lower electronic states (62 atoms): 78 s on one H100."]}